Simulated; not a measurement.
{"formula": "TlFeTiS3", "space_group": "P-1", "property": "band gap", "method": {"name": "HSE06, without phonons or spin–orbit coupling, but for the values that name the coupling", "program": "dft", "known_error": "In our tests on 44 magnetic insulators of 3d metals, HSE06 missed the measured gap, mostly an edge of absorption, by 0.7 eV on average, and was usually too wide."}, "notes": ["Whether the gap is direct is judged in the zone of the magnetic cell, which is twice as large as the crystal's primitive cell and folds its bands.", "HSE06 can open a false gap in a magnetic chalcogenide, pnictide or intermetallic compound of V, Cr, Fe, Co or Ni that is really a metal, or make a real gap far too wide: in one of our tests three times the measured one.", "That is with the moments along c, and is only an estimate, since a magnet's band edges may be other states in the two methods.", "The remaining notes are on the crystal's structure and ground state.", "r²SCAN's large moments can open a gap in a chalcogenide or pnictide of Fe, Co or Ni that is really a metal, as FeSe is, though a real gap may also be over twice as wide.", "r²SCAN can choose the wrong magnetic order, or give one to a crystal that really has none."], "caution": "The crystal's structure or ground state is in some doubt; see the notes after the results.", "values": {"band_gap_eV": 1.12, "gap_type": "direct", "least_direct_gap_eV": 1.12, "band_gap_with_spin_orbit_eV": 1.12}, "structure": {"cell": {"a": 7.167, "b": 8.33, "c": 9.956, "alpha": 67.71, "beta": 69.29, "gamma": 89.83}, "sites": [["Tl", "2i", 0.0011, 0.2463, 0.2456], ["Tl", "2i", 0.4953, 0.2348, 0.2584], ["Fe", "2i", 0.1623, 0.0749, 0.8963], ["Fe", "2i", 0.3065, 0.9122, 0.1142], ["Ti", "2i", 0.043, 0.3058, 0.6634], ["Ti", "2i", 0.4345, 0.6763, 0.352], ["S", "2i", 0.0985, 0.7657, 0.0518], ["S", "2i", 0.1895, 0.8812, 0.3665], ["S", "2i", 0.1906, 0.4679, 0.3664], ["S", "2i", 0.3065, 0.5288, 0.6391], ["S", "2i", 0.3087, 0.1195, 0.6389], ["S", "2i", 0.4046, 0.2096, 0.9431]], "relaxed_in": "r²SCAN", "starting_structure": "a calculated one from the Open Quantum Materials Database"}, "ground_state": {"method": "r²SCAN", "program": "dft", "energy_above_hull_meV_per_atom": 0, "band_gap_eV": 0.33, "band_gap_with_spin_orbit_eV": 0.32, "magnetic_order": "antiferromagnetic"}, "notes_on_the_results": {"notes": ["Spin–orbit coupling doesn't change the gap in r²SCAN on this structure, and so is taken not to change HSE06's.", "The coupling changes the ground state's gap by at most a third, and on average narrows its direct gaps by under a third of the least one, so the bands are taken not to be inverted by it.", "The remaining notes are on the crystal's structure and ground state.", "The crystal's relaxation began in space group P2_1/m with 12 atoms in the primitive cell, and didn't keep that symmetry.", "The ground state's band edges weren't searched for again with spin–orbit coupling, so its gap with that may be too wide."]}, "run_times": {"this_property": ["HSE06 single point with band energies (48 atoms, 8 k-points, bands at 3 k-points, spin-polarised): 3.2 min on 32 vCPUs (Intel Xeon)."]}}